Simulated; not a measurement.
{"formula": "Nb2CoPt", "space_group": "P4/mmm", "property": "orbital make-up of the electronic states", "method": {"name": "r²SCAN, with Löwdin's projections of the states", "program": "our DFT code", "known_error": "In our tests on 61 crystals, our DFT code and VASP agreed within 0.05 eV on a centre and 1 point on a share nine times in ten, but another choice of orbitals often changes a share by 10 to 60% of itself, and typically moves a centre by 0.1 eV, or by 0.3 for an early metal's d and 0.7 for a metal's p."}, "notes": ["Our DFT code projects the states on free atoms' orbitals, made orthogonal by Löwdin's method, and our own script averages over energy, so counts and shares are approximate.", "A shell's centre is the mean energy of the middle 80% of its filled states, over all its element's atoms, and its marks are the means around their 10% and 90% points. Its count includes its share of the bonds, so a formally empty shell has one too.", "Energies are from the Fermi level, and states are counted down to −12 eV, or −17 for Nb 4d. A shell may have gaps between its marks, so its centre is a mean and needn't be a level. Weight in a distant band can pull a mark far out, and the centre too.", "Densities of states are of both spins, and are converged to about 5%, except beside narrow peaks and in dips. Those at the Fermi level are averaged over about 0.1 eV, so beside a steep edge they take in its tail.", "The rest of the states lies in shells that aren't named, such as most elements' outer s, or in no orbital, as between the atoms. Most metals' empty p shells aren't projected on, so their neighbours' counts and shares take in part of that weight.", "These states are calculated without spin–orbit coupling, which would split Pt 5d.", "The remaining notes are on the crystal's structure and ground state.", "r²SCAN puts the magnetic metals Cr, Fe and Co too low in energy beside many of their compounds, so one that has been made can seem unstable, most of all where that element is among its competing phases.", "r²SCAN can give a metal moments that are too large, or that the real one lacks, and can choose the wrong order."], "structure": {"cell": {"a": 3.966, "c": 3.914}, "sites": [["Nb", "2e", 0, 0.5, 0.5], ["Co", "1a", 0, 0, 0], ["Pt", "1c", 0.5, 0.5, 0]], "relaxed_in": "r²SCAN", "starting_structure": "a calculated one from the Alexandria database"}, "values": {"filled_shells": {"Nb 4d": {"electrons_per_atom": 4.3, "centre_eV": -2.43, "lower_mark_eV": -5.3, "upper_mark_eV": -0.4}, "Co 3d": {"electrons_per_atom": 7.7, "centre_eV": -2.07, "lower_mark_eV": -4.0, "upper_mark_eV": -0.8}, "Pt 5d": {"electrons_per_atom": 8.8, "centre_eV": -4.24, "lower_mark_eV": -5.4, "upper_mark_eV": -1.9}}, "states_at_the_fermi_level_per_eV_per_atom": 0.78, "mean_states_per_eV_per_atom_in_ranges_from_the_fermi_level": {"−1.5 to 0 eV": 1.17, "−0.3 to 0 eV": 0.78, "0 to 0.3 eV": 0.73, "0 to 1.5 eV": 0.69}, "shares_at_the_fermi_level_percent": {"Nb 4d": 62, "Co 3d": 17, "Pt 5d": 9, "the rest": 12}, "states_at_the_fermi_level_per_eV_per_atom_of_its_element": {"Nb 4d": 0.97, "Co 3d": 0.52, "Pt 5d": 0.29}}, "ground_state": {"method": "r²SCAN", "program": "our DFT code", "energy_above_hull_meV_per_atom": 56, "magnetic_order": "antiferromagnetic"}, "notes_on_the_results": {"notes": ["Within 1.5 eV of the Fermi level the density of states, per eV and atom and averaged over about 0.1 eV, is highest (1.69) at −1.35 eV. It stays above half of that from −2.73 to −0.48 eV, which reaches beyond those 1.5 eV. Within 1.5 eV of the Fermi level it is lowest (0.55) at +0.75 eV."]}, "run_times": {"this_property": ["Our DFT code, r²SCAN single point with density of states (8 atoms, 405 k-points, 2,601-point k-mesh for the density of states, spin-polarised): 19 s on 16 vCPUs (AMD EPYC)."]}}